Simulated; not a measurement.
{"formula": "Sc5RhCu4", "space_group": "P4/mmm", "property": "relaxed structure and formation energy", "method": {"name": "r²SCAN", "program": "dft", "known_error": "On alloys and other crystals with few anions or none in our tests, it missed measured formation enthalpies by 0.05 eV per atom and volumes by 1.5% on average. Its competing phases and elements may have used any of our builds. Put on one zero, their energies agreed within 0.13 meV per atom in nine of ten, but about one magnetic run in fifty ended in another state."}, "notes": ["A learned potential took the relaxation's first steps, and DFT finished it. No distortion of lower symmetry was looked for, except any that an order of spins or orbitals brings, so the crystal may be unstable against one.", "The hull is built from a list of measured and predicted phases of these elements, in the same method. Most of those were relaxed by a learned potential and then loosely by DFT, which in a few left the potential's cell as it was.", "In our tests the cohesive energies of 22 transition metals missed by 0.4 eV per atom on average, and a compound carries its elements' errors in proportion.", "The states at the Fermi level are averaged over about 0.1 eV.", "A label such as Sc1 counts that element's sites, in the structure's order.", "The formation energy is relative to hcp Sc (ferromagnetic in r²SCAN, unlike the real metal; the moments lower that metal by about 40 meV per Sc atom), fcc Rh and fcc Cu.", "Our list of phases has no other structure of this formula, so none was compared."], "values": {"formation_energy_eV_per_atom": -0.425, "energy_above_hull_meV_per_atom": 5, "cohesive_energy_eV_per_atom": 4.54, "band_gap_eV": 0.0, "states_at_fermi_level_per_eV_per_atom": 0.61, "unenhanced_sommerfeld_coefficient_mJ_per_K2_per_mol_of_atoms": 1.45, "density_g_per_cm3": 5.72, "volume_Å3_per_atom": 16.88, "magnetic_order": "none", "dimensions_of_bonding": 3, "is_polar": false, "nearest_neighbours_Å": {"Sc–Cu": 2.79, "Sc–Rh": 2.79}, "neighbours": {"Sc1": "8 Cu at 2.79 Å and 6 Sc (4 at 3.22 and 2 at 3.26 Å)", "Sc2": "8 Cu (4 at 2.80 and 4 at 2.81 Å) and 6 Sc (4 at 3.22, 1 at 3.26 and 1 at 3.27 Å)", "Sc3": "4 Rh at 2.79 Å, 4 Cu at 2.80 Å and 6 Sc (5 at 3.22 and 1 at 3.27 Å)", "Rh": "8 Sc at 2.79 Å, 4 Rh at 3.22 Å and 2 Cu at 3.24 Å", "Cu1": "8 Sc (4 at 2.79 and 4 at 2.81 Å) and 6 Cu (1 at 3.21, 4 at 3.22 and 1 at 3.29 Å)", "Cu2": "8 Sc at 2.80 Å, 5 Cu (4 at 3.22 and 1 at 3.29 Å) and 1 Rh at 3.24 Å"}, "lowest_mixture_of_other_formulas": [{"formula": "ScCu", "space_group": "Pm-3m", "share_of_atoms": 0.6, "formation_energy_eV_per_atom": -0.27, "structure_is_from": "the Materials Project"}, {"formula": "Sc2RhCu", "space_group": "Pmma", "share_of_atoms": 0.4, "formation_energy_eV_per_atom": -0.671, "structure_is_from": "Alexandria"}], "energy_above_that_mixture_meV_per_atom": 5}, "structure": {"cell": {"a": 3.22, "c": 16.279}, "sites": [["Sc", "1a", 0, 0, 0], ["Sc", "2g", 0, 0, 0.2004], ["Sc", "2g", 0, 0, 0.4012], ["Rh", "1d", 0.5, 0.5, 0.5], ["Cu", "2h", 0.5, 0.5, 0.0987], ["Cu", "2h", 0.5, 0.5, 0.3008]], "relaxed_in": "r²SCAN", "before_relaxation": {"source": "a calculated one from the Alexandria database", "space_group": "P4/mmm", "cell": {"a": 3.252, "c": 16.308}, "sites": [["Sc", "1a", 0, 0, 0], ["Sc", "2g", 0, 0, 0.2016], ["Sc", "2g", 0, 0, 0.402], ["Rh", "1d", 0.5, 0.5, 0.5], ["Cu", "2h", 0.5, 0.5, 0.0995], ["Cu", "2h", 0.5, 0.5, 0.3008]]}}, "notes_on_the_results": {"notes": ["The relaxed crystal is itself among the listed phases, one from Alexandria.", "No lower state came from starting with parallel spins."]}, "run_times": {"relaxation_and_ground_state": ["The learned potential PET-MAD, first guess at the structure, which DFT may not use (10 atoms): 12 s on 4 vCPUs (AMD EPYC).", "r²SCAN single point, 5 runs (10 atoms): from 9 s (256 k-points, light settings) to 22 s (256 k-points, spin-polarised, light settings) on 4 vCPUs (AMD EPYC), summing to 77 s.", "r²SCAN relaxation, 2 runs (10 atoms, 5 steps): 11 s (256 k-points) and 15 s (484 k-points) on 16 vCPUs (AMD EPYC).", "r²SCAN single point with band energies (10 atoms, 288 k-points, bands at 145 k-points): 13 s on 16 vCPUs (AMD EPYC).", "Together these used 16 vCPU-minutes."]}}